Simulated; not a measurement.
{"formula": "SrIrPt", "space_group": "Imma", "property": "orbital make-up of the electronic states", "method": {"name": "r²SCAN, with Löwdin's projections of the states", "program": "our DFT code", "known_error": "In our tests on 61 crystals, our DFT code and VASP agreed within 0.05 eV on a centre and 1 point on a share nine times in ten, but another choice of orbitals often changes a share by 10 to 60% of itself, and typically moves a centre by 0.1 eV, or by 0.3 for an early metal's d and 0.7 for a metal's p."}, "notes": ["Our DFT code projects the states on free atoms' orbitals, made orthogonal by Löwdin's method, and our own script averages over energy, so counts and shares are approximate.", "A shell's centre is the mean energy of the middle 80% of its filled states, over all its element's atoms, and its marks are the means around their 10% and 90% points. Its count includes its share of the bonds, so a formally empty shell has one too.", "Energies are from the Fermi level, and states are counted down to −12 eV. A shell may have gaps between its marks, so its centre is a mean and needn't be a level. Weight in a distant band can pull a mark far out, and the centre too.", "Densities of states are of both spins, and are converged to about 5%, except beside narrow peaks and in dips. Those at the Fermi level are averaged over about 0.1 eV, so beside a steep edge they take in its tail.", "The rest of the states lies in shells that aren't named, such as most elements' outer s, or in no orbital, as between the atoms. Most metals' empty p shells aren't projected on, so their neighbours' counts and shares take in part of that weight.", "The empty d shell of Sr is projected on for the shares, and not for the counts.", "The d shell of Sr is wide enough to take in part of the neighbours' states, so its weight at the Fermi level can be too high.", "These states are calculated without spin–orbit coupling, which would split Ir 5d and Pt 5d."], "caution": "The crystal's structure or ground state is in some doubt; see the notes after the results.", "values": {"filled_shells": {"Ir 5d": {"electrons_per_atom": 8.2, "centre_eV": -2.37, "lower_mark_eV": -4.7, "upper_mark_eV": -0.6}, "Pt 5d": {"electrons_per_atom": 9.1, "centre_eV": -3.34, "lower_mark_eV": -5.0, "upper_mark_eV": -1.3}}, "states_at_the_fermi_level_per_eV_per_atom": 0.5, "mean_states_per_eV_per_atom_in_ranges_from_the_fermi_level": {"−1.5 to 0 eV": 0.95, "−0.3 to 0 eV": 0.55, "0 to 0.3 eV": 0.49, "0 to 1.5 eV": 0.47}, "shares_at_the_fermi_level_percent": {"Ir 5d": 62, "Pt 5d": 23, "Sr 4d": 7, "the rest": 8}, "states_at_the_fermi_level_per_eV_per_atom_of_its_element": {"Sr 4d": 0.1, "Ir 5d": 0.92, "Pt 5d": 0.34}}, "structure": {"cell": {"a": 5.369, "b": 5.525, "c": 7.844}, "sites": [["Sr", "4e", 0, 0.25, 0.6229], ["Ir", "4c", 0.25, 0.25, 0.25], ["Pt", "4a", 0, 0, 0]], "relaxed_in": "r²SCAN", "starting_structure": "a calculated one from the Alexandria database"}, "ground_state": {"method": "r²SCAN", "program": "our DFT code", "energy_above_hull_meV_per_atom": 23, "magnetic_order": "ferromagnetic", "kind_of_order_is_decided_in_this_method": false}, "notes_on_the_results": {"notes": ["Within 1.5 eV of the Fermi level the density of states, per eV and atom and averaged over about 0.1 eV, is highest (1.37) at −1.00 eV. Within 1.5 eV of the Fermi level it is lowest (0.23) at +1.40 eV.", "The remaining notes are on the crystal's structure and ground state.", "The magnetic order is undecided, since the lowest states are too close to rank with confidence. DFT often gives a metal weak moments that the real one lacks, so this one's may not be real.", "The moments vanish in a run with spin–orbit coupling, so the magnetic order that is given may exist only without it."]}, "run_times": {"this_property": ["Our DFT code, r²SCAN single point with density of states, 2 runs (6 atoms, 9×9×9 k-mesh, 17×17×17 k-mesh for the density of states, spin-polarised): 58 to 69 s each on 16 vCPUs (AMD EPYC).", "Of these, the runs added for the analysis of the shells (methods run: r²SCAN) used 18 vCPU-minutes.", "Of these, the runs added for the analysis of the Fermi level (methods run: r²SCAN) used 15 vCPU-minutes.", "A calculation may also rest on runs that weren't added for it."]}}